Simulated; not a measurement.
{"formula": "AgPb4O4Cl", "space_group": "P4/n", "property": "dielectric response", "method": {"name": "r²SCAN perturbation theory for the field, and r²SCAN+rVV10 finite displacements for the vibrations, at 0 K", "program": "dft", "known_error": "In our tests of r²SCAN on salts of Pb or Bi, without spin–orbit coupling, the static permittivity was typically 17% from the measured one and up to 68% (12 crystals), and no electronic permittivity under 10 was compared with a measurement."}, "notes": ["The indices and the reflectance, at normal incidence, hold well below the gap and above the vibrations, and the polarisability is by Clausius and Mossotti's relation. A single permittivity is a mean over directions, and the single index and the reflectance follow from the mean electronic permittivity. The principal indices are listed lowest first, and the birefringence is their spread.", "Tensors have x along a and y in the plane of a and b, and a Born tensor is that of the atom at its site's listed position, with a row for each direction of the field.", "The listed frequencies are harmonic, at Γ and transverse, with each degenerate set given once. Stability away from Γ wasn't calculated.", "The remaining notes are on the crystal's structure and ground state.", "r²SCAN+rVV10 puts Cu's and Ag's filled d levels too high, so such a compound's gap is typically 0.8 to 1.5 eV too narrow, and can close.", "With spin–orbit coupling a gap in r²SCAN+rVV10 is usually too narrow, so it needn't be nearer the real one than the gap without."], "values": {"static_permittivity": 12.4, "electronic_permittivity": 5.33, "ionic_permittivity": 7.12, "refractive_index": 2.31, "principal_refractive_indices": [2.302, 2.302, 2.321], "birefringence": 0.019, "reflectance_below_the_gap": 0.156, "electronic_polarisability_Å3_per_formula_unit": 29.3, "static_permittivity_tensor": [[14.0, 0, 0], [0, 14.0, 0], [0, 0, 9.43]], "electronic_permittivity_tensor": [[5.3, 0, 0], [0, 5.3, 0], [0, 0, 5.39]], "born_charges_e": [{"site": "Ag", "mean": 1.17, "tensor": [[1.17, -0.11, 0], [0.11, 1.17, 0], [0, 0, 1.18]]}, {"site": "Pb", "mean": 2.79, "tensor": [[2.56, -0.34, 0.04], [-0.32, 3.17, 0.18], [0.03, 0.07, 2.65]]}, {"site": "O", "mean": -2.64, "tensor": [[-1.86, 0.51, 0.55], [0.42, -3.58, 0.73], [0.36, 0.52, -2.47]]}, {"site": "Cl", "mean": -1.8, "tensor": [[-1.75, -0.04, 0], [0.04, -1.75, 0], [0, 0, -1.89]]}], "infrared_active_frequencies_cm-1": [37, 43, 74, 77, 104, 120, 127, 190, 223, 304, 379, 384, 446, 449], "permittivity_that_each_adds": [0.15, 0.01, 0.12, 0.21, 2.14, 0.0, 0.16, 0.56, 1.25, 0.0, 1.34, 0.06, 0.59, 0.52], "other_optical_frequencies_cm-1": [49, 50, 53, 53, 64, 70, 77, 80, 86, 88, 104, 115, 125, 140, 146, 146, 150, 194, 216, 284, 356, 362, 377, 383, 481, 481, 534, 555], "highest_polar_longitudinal_frequency_cm-1": 520}, "structure": {"origin_choice": 2, "cell": {"a": 8.156, "c": 6.251}, "sites": [["Ag", "2c", 0.25, 0.25, 0.0873], ["Pb", "8g", 0.063, 0.603, 0.2357], ["O", "8g", 0.0069, 0.8412, 0.081], ["Cl", "2c", 0.25, 0.25, 0.4943]], "relaxed_in": "r²SCAN+rVV10", "starting_structure": "a measured one from the Crystallography Open Database"}, "ground_state": {"method": "r²SCAN+rVV10", "program": "dft", "energy_above_hull_meV_per_atom": 11, "magnetic_order": "none"}, "notes_on_the_results": {"notes": ["Of the 7.12 that the ions add to the mean permittivity, 2.14 comes from the vibration at 104 cm⁻¹ (kinetic energy 84% Cl and 14% Pb), 1.34 from that at 379 cm⁻¹ (95% O) and 1.25 from that at 223 cm⁻¹ (92% O). The lowest vibration that adds 0.1 or more is at 37 cm⁻¹ (76% Pb and 14% Ag), and adds 0.15. The polar vibrations' mean frequency, weighted by what each adds and taken over inverse squares, is 128 cm⁻¹.", "The lowest optical vibration's kinetic energy is 76% Pb and 14% Ag, and the highest one's 98% O.", "The structure's symmetry forbids piezoelectricity."]}, "run_times": {"this_property": ["r²SCAN+rVV10 finite-difference Γ-point phonons with their ground state (20 atoms, 48 k-points): 1.7 min on 16 vCPUs (AMD EPYC).", "r²SCAN DFPT permittivity and Born charges with their ground state (20 atoms, 48 k-points, further k-points of its own for the field's response): 18 s on 16 vCPUs (AMD EPYC).", "Together these used 31 vCPU-minutes."]}}